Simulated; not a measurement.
{"formula": "MnRu", "space_group": "Pm-3m", "property": "relaxed structure and formation energy", "method": {"name": "r²SCAN", "program": "dft", "known_error": "On magnetic metals in our tests, it missed measured formation enthalpies by 0.08 eV per atom and volumes by 2% on average. Its competing phases and elements may have used any of our builds. Put on one zero, their energies agreed within 0.13 meV per atom in nine of ten, but about one magnetic run in fifty ended in another state."}, "notes": ["A learned potential took the relaxation's first steps, and DFT finished it. No distortion of lower symmetry was looked for, except any that an order of spins or orbitals brings, so the crystal may be unstable against one.", "The hull is built from a list of measured and predicted phases of these elements, in the same method. Most of those were relaxed by a learned potential and then loosely by DFT, which in a few left the potential's cell as it was.", "In our tests the cohesive energies of 22 transition metals missed by 0.4 eV per atom on average, and a compound carries its elements' errors in proportion.", "The states at the Fermi level are averaged over about 0.1 eV.", "The formation energy is relative to antiferromagnetic δ-Mn (lower in r²SCAN than its usual form) and hcp Ru.", "r²SCAN can give a metal moments that are too large, or that the real one lacks, and can choose the wrong order.", "r²SCAN's large moments on Mn made several metals' volumes over 5% too large in our tests."], "caution": "Some of these results are doubtful; see the notes after them.", "structure": {"cell": {"a": 2.994}, "sites": [["Mn", "1a", 0, 0, 0], ["Ru", "1b", 0.5, 0.5, 0.5]], "relaxed_in": "r²SCAN", "before_relaxation": {"source": "a calculated one from the Alexandria database", "space_group": "Pmma", "cell": {"a": 4.129, "b": 2.651, "c": 4.531}, "sites": [["Mn", "2e", 0.25, 0, 0.1591], ["Ru", "2f", 0.25, 0.5, 0.6804]]}}, "values": {"formation_energy_eV_per_atom": -0.122, "energy_above_hull_meV_per_atom": 0, "cohesive_energy_eV_per_atom": 4.88, "band_gap_eV": 0.0, "states_at_fermi_level_per_eV_per_atom": 0.49, "unenhanced_sommerfeld_coefficient_mJ_per_K2_per_mol_of_atoms": 1.14, "density_g_per_cm3": 9.66, "volume_Å3_per_atom": 13.42, "magnetic_order": "ferromagnetic", "kind_of_order_is_decided_in_this_method": true, "net_moment_μB_per_formula_unit": 3.14, "dimensions_of_bonding": 3, "is_polar": false, "nearest_neighbours_Å": {"Mn–Ru": 2.59}, "neighbours": {"Mn": "8 Ru at 2.59 Å and 6 Mn at 2.99 Å", "Ru": "8 Mn at 2.59 Å and 6 Ru at 2.99 Å"}, "lowest_mixture_of_other_formulas": [{"formula": "Mn3Ru", "space_group": "P4/mmm", "share_of_atoms": 0.667, "formation_energy_eV_per_atom": -0.151, "structure_is_from": "our own calculations"}, {"formula": "Ru", "share_of_atoms": 0.333}], "energy_above_that_mixture_meV_per_atom": -21}, "notes_on_the_results": {"notes": ["The crystal's relaxation moved far from the starting structure.", "The crystal's relaxation began in space group Pmma with 4 atoms in the primitive cell, and ended within 0.03 Å of the higher symmetry of space group Pm-3m.", "Learned potentials relaxed some other structures of this formula and put them higher, and DFT didn't calculate them. The nearest is in space group P-6m2, and is estimated to lie about 180 meV per atom higher.", "The relaxed crystal is itself among the listed phases, one built by analogy."]}, "run_times": {"relaxation_and_ground_state": ["The learned potential PET-OMat, first guess at the structure, which DFT may not use (4 atoms): 9 s on 4 vCPUs (Intel Xeon).", "r²SCAN single point, 4 runs (4 atoms, spin-polarised): from 13 s (200 k-points) to 30 s (1,008 k-points, light settings) on 4 vCPUs, summing to 95 s.", "r²SCAN relaxation, 12 runs (spin-polarised): from 10 s (4 atoms, 720 k-points, 9 steps) to 45 s (4 atoms, 3,960 k-points, 7 steps) on 16 vCPUs (AMD EPYC), summing to 4.2 min.", "r²SCAN single point, 19 runs (spin-polarised): from 8 s (4 atoms, 784 k-points, light settings) to 25 s (16 atoms, 196 k-points, light settings) on 4 vCPUs, summing to 4.5 min.", "r²SCAN single point with band energies (2 atoms, 7,680 k-points, bands at 637 k-points, spin-polarised): 20 s on 4 vCPUs (Intel Xeon).", "Together these used 93 vCPU-minutes."]}}